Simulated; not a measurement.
{"formula": "CsHo2Ag3Te5", "space_group": "Cmcm", "property": "band gap", "method": {"name": "HSE06, without phonons or spin–orbit coupling, but for the values that name the coupling", "program": "our DFT code", "known_error": "In our tests on 80 compounds of Cu or Ag, HSE06 missed the measured gap by 0.35 eV on average, and was usually too narrow."}, "notes": ["Real 4f levels can lie within the gap, and absorb light below it.", "Coordinates of k are in the reciprocal axes of the conventional cell.", "The remaining notes are on the crystal's structure and ground state.", "Ho is calculated as trivalent, with its 4f electrons held in the core, so their moment and levels are left out. Its PAW file is pslibrary's, regenerated with an added f projector that was set by agreement with VASP.", "The ground state's values with spin–orbit coupling are our DFT code's without it, plus the changes that VASP finds in r²SCAN, since our DFT code can't add it with our PAW files that hold 4f electrons in the core."], "caution": "The crystal's structure or ground state is in some doubt; see the notes after the results.", "structure": {"cell": {"a": 4.509, "b": 16.222, "c": 18.434}, "sites": [["Cs", "4c", 0, 0.0563, 0.25], ["Ag", "4c", 0, 0.3405, 0.25], ["Ag", "8f", 0, 0.4186, 0.5345], ["Ho", "8f", 0, 0.193, 0.5945], ["Te", "4c", 0, 0.7429, 0.25], ["Te", "8f", 0, 0.177, 0.0711], ["Te", "8f", 0, 0.4345, 0.119]], "relaxed_in": "r²SCAN+rVV10", "starting_structure": "a measured one from the Crystallography Open Database"}, "values": {"band_gap_eV": 1.65, "gap_type": "indirect", "valence_top_at": "Γ", "conduction_bottom_at": "zone-boundary point k = (0, 1, 0)", "least_direct_gap_eV": 1.77, "least_direct_gap_at": "Γ", "band_gap_with_spin_orbit_eV": 1.46, "least_direct_gap_with_spin_orbit_eV": 1.58}, "ground_state": {"method": "r²SCAN+rVV10", "program": "our DFT code", "energy_above_hull_meV_per_atom": 0, "band_gap_eV": 1.29, "band_gap_with_spin_orbit_eV": 1.1, "magnetic_order_without_4f_moments": "none"}, "notes_on_the_results": {"notes": ["The gap with spin–orbit coupling is HSE06's, less the 0.19 eV that the coupling takes from the gap in VASP's r²SCAN on this structure. That is only an estimate, and may be too wide, since VASP's band edges weren't searched for. The least direct gap with it is estimated in the same way. The coupling can't be added in our DFT code, since our PAW files with 4f electrons in the core are only scalar-relativistic.", "The remaining notes are on the crystal's structure and ground state.", "The ground state's band edges weren't searched for again with spin–orbit coupling, so its gap with that may be too wide."]}, "run_times": {"this_property": ["Our DFT code, HSE06 single point with band energies (22 atoms, 24 k-points, bands at 4 k-points): 7.3 min on 32 vCPUs (AMD EPYC)."]}}